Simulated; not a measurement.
{"formula": "Ag5ICl8", "space_group": "I-4m2", "property": "electric field gradients and quadrupole couplings", "method": {"name": "r²SCAN+rVV10", "program": "dft", "known_error": "In our tests on 74 crystals, 83 quadrupole couplings of various elements lay typically 10% from the measured ones, and within 25% four times in five, though small ones can be far off."}, "notes": ["The gradients are for atoms at rest. Vzz is the tensor's principal value of largest size. A coupling is the size of eQVzz/h, for the isotope's tabulated quadrupole moment Q (Stone, IAEA, INDC(NDS)-0833, 2021). A site's number counts its element's sites in the structure's order.", "Spin–orbit coupling is left out, which can move the gradients at and beside I. In our tests it moved some heavy elements' by next to nothing, and Bi's in Bi₂Se₃ by over half.", "The remaining notes are on the crystal's structure and ground state.", "The gap of a halide in r²SCAN+rVV10 is typically 25 to 35% too narrow, by our tests.", "With spin–orbit coupling a gap in r²SCAN+rVV10 is usually too narrow, so it needn't be nearer the real one than the gap without."], "structure": {"cell": {"a": 10.953, "c": 5.955}, "sites": [["Ag", "2a", 0, 0, 0], ["Ag", "8h", 0.339, 0.839, 0.25], ["I", "2c", 0, 0.5, 0.25], ["Cl", "8h", 0.1653, 0.6653, 0.25], ["Cl", "8i", 0.186, 0, 0.2706]], "relaxed_in": "r²SCAN+rVV10", "starting_structure": "a calculated one from the Alexandria database"}, "values": {"sites": {"Ag1": {"Vzz_1e21_V_per_m2": -0.177, "asymmetry": 0.0}, "Ag2": {"Vzz_1e21_V_per_m2": -13.4, "asymmetry": 0.79}, "I": {"Vzz_1e21_V_per_m2": -145, "asymmetry": 0.0, "isotope": "127I", "quadrupole_coupling_size_MHz": 2417, "highest_NQR_line_MHz": 725}, "Cl1": {"Vzz_1e21_V_per_m2": 24.2, "asymmetry": 0.25, "Vzz_axis": "at right angles to c (along its bonds to Ag and I)", "isotope": "35Cl", "quadrupole_coupling_size_MHz": 47.9, "highest_NQR_line_MHz": 24.2}, "Cl2": {"Vzz_1e21_V_per_m2": -10.7, "asymmetry": 0.65, "Vzz_axis": "at 81° to its shortest bond (to Ag)", "isotope": "35Cl", "quadrupole_coupling_size_MHz": 21.1, "highest_NQR_line_MHz": 11.3}}}, "ground_state": {"method": "r²SCAN+rVV10", "program": "dft", "energy_above_hull_meV_per_atom": 86, "magnetic_order": "none"}, "notes_on_the_results": {"notes": ["By Löwdin's projections, Cl1's p orbital along the axis of Vzz holds 1.54 electrons, and the two across it 1.94 each on average; Cl2's p orbital along the axis of Vzz holds 1.95 electrons, and the two across it 1.80 each on average. These counts move charge from anions to cations, so they compare only between sites with like neighbours, and to about 0.03 electron. In our tests such counts followed large changes of a gradient, but not always those of about 10%.", "The remaining notes are on the crystal's structure and ground state.", "The crystal's relaxation began in space group I-4 with 14 atoms in the primitive cell, and ended within 0.03 Å of the higher symmetry of space group I-4m2."]}, "run_times": {"this_property": ["r²SCAN+rVV10 single point with electric field gradients (14 atoms, 160 k-points): 25 s on 16 vCPUs (Intel Xeon).", "r²SCAN+rVV10 single point (14 atoms, 160 k-points): 28 s on 16 vCPUs (Intel Xeon).", "Together these used 14 vCPU-minutes."]}}